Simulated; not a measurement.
{"material": "amorphous Sb₁₅Se₅₄S₃₁", "nominal_atomic_percent": {"S": 31.0, "Sb": 15.0, "Se": 54.0}, "how_its_cells_were_made": "A learned potential (a NEP) cooled 6 melts of about 100 atoms (starting temperature 1200 K) at 0.7 K/ps, under 0.3 GPa, and another, PET-MAD, annealed them. VASP, in r²SCAN+rVV10 without spin, then relaxed each glass's atoms and volume at 0 K. The melts were cooled under a load, which was chosen to bring six trial glasses near their measured densities. So fast a quench leaves more disorder than a real glass has, and the composition may really crystallise or unmix.", "cell": "Number 1 of 6. One cell's values scatter about the glass's.", "atoms_in_the_cell": {"S": 30, "Sb": 14, "Se": 52}, "structure": {"method": "A learned potential's quench, last relaxed in r²SCAN+rVV10 by our DFT code.", "cubic_cell_side_angstrom": 14.119, "positions_angstrom": {"S": [[8.94, 9.92, 4.89], [13.48, 8.33, 2.97], [10.86, 1.46, 7.07], [1.54, 0.56, 2.47], [4.66, 13.37, 7.6], [7.58, 5.05, 9.99], [3.35, 2.56, 13.84], [5.1, 13.08, 2.22], [3.65, 9.62, 4.49], [11.63, 5.47, 0.85], [13.38, 13.13, 11.16], [7.51, 10.0, 8.11], [11.22, 13.97, 8.24], [11.29, 8.32, 12.06], [8.23, 6.53, 13.47], [8.84, 3.54, 10.36], [8.7, 3.65, 4.03], [14.02, 11.75, 3.32], [4.18, 2.89, 9.63], [2.22, 9.12, 7.55], [10.88, 13.1, 4.38], [8.03, 2.15, 2.8], [3.38, 13.85, 9.02], [12.32, 0.02, 1.28], [7.18, 3.0, 1.08], [3.73, 4.31, 12.93], [13.83, 6.41, 6.12], [2.43, 3.47, 3.14], [1.8, 5.59, 9.55], [5.47, 2.33, 11.15]], "Sb": [[2.21, 3.64, 10.99], [11.6, 2.7, 1.15], [12.39, 10.8, 11.56], [0.49, 0.59, 0.35], [13.05, 0.27, 3.69], [9.29, 9.36, 13.14], [7.06, 10.84, 3.44], [13.08, 5.97, 3.75], [11.72, 10.82, 4.17], [1.56, 9.08, 12.26], [6.64, 13.06, 0.23], [12.66, 7.93, 0.1], [9.55, 6.38, 1.81], [8.71, 11.66, 6.61]], "Se": [[10.1, 8.93, 1.47], [4.4, 2.52, 2.91], [2.15, 11.92, 9.47], [10.53, 5.63, 7.97], [0.54, 6.76, 12.84], [12.39, 5.71, 9.47], [5.95, 7.26, 5.74], [6.54, 7.71, 0.15], [8.82, 0.99, 6.17], [13.55, 2.97, 6.86], [5.57, 6.52, 1.9], [5.06, 2.08, 5.1], [1.21, 11.85, 5.13], [11.23, 9.34, 7.94], [8.53, 12.23, 1.77], [5.33, 9.55, 5.91], [2.0, 6.39, 1.4], [8.21, 2.03, 13.51], [7.1, 4.16, 5.46], [7.53, 2.52, 7.29], [3.19, 12.19, 1.58], [10.55, 0.35, 10.3], [4.19, 10.14, 0.84], [8.21, 0.24, 10.38], [10.57, 10.83, 9.6], [11.86, 2.74, 3.7], [3.17, 7.11, 10.41], [0.12, 9.52, 10.14], [12.83, 10.46, 6.59], [13.93, 3.1, 0.11], [1.9, 1.21, 6.16], [0.4, 13.44, 6.59], [0.96, 4.62, 6.14], [1.4, 12.8, 11.51], [10.75, 6.77, 4.31], [1.47, 8.5, 2.17], [6.81, 12.76, 5.2], [10.53, 11.73, 13.16], [2.12, 8.3, 5.54], [13.91, 10.45, 13.76], [2.87, 5.59, 3.57], [3.73, 14.08, 5.42], [8.88, 6.74, 9.12], [7.09, 7.12, 3.7], [6.26, 11.27, 9.4], [4.46, 0.94, 12.44], [4.04, 8.21, 8.51], [12.55, 3.63, 10.43], [5.38, 11.09, 13.17], [9.71, 3.54, 12.44], [7.65, 12.16, 11.07], [0.04, 2.44, 9.07]]}}, "density": {"method": "The volume that VASP's r²SCAN+rVV10 gave after the learned potential's quench.", "known_error": "It was about 4% under the measured density in 32 chalcogenide glasses and films.", "g_per_cm3": 4.0}, "thermal_conductivity": {"method": "Calculated by the harmonic theory of Allen and Feldman, in r²SCAN+rVV10 without spin, by our plane-wave PAW DFT code. That relaxed the cell's atoms again at its volume, to 0.003 eV/Å, and found its force constants by perturbation theory, at 300 eV and Γ. They were interpolated to 4×4×4 wavevectors, with the long-ranged forces of the Born charges. A mode's diffusivity sums its couplings to the others by the heat flux, and we gave that sum's delta function a Gaussian's standard deviation of 0.43 meV, which is four spacings of the lower half of the modes. The modes have Bose–Einstein statistics, and the structure is frozen at every temperature. Anharmonicity, the long free paths of sound waves, any electrons' heat and a film's interfaces are left out.", "known_error": "It usually reads low, and it failed its check on changes. For about 35 chalcogenide glasses and films at room temperature, it gave a median of about 0.75 of the measured value, and 0.6 to 1.15 for eight in ten. Most bulk selenides read about 0.7, as did Ge₂Sb₂Te₅, the best-measured film, while one laboratory's films and two Te-rich glasses mostly read high. It followed the changes among bulk Ge–Ga–Se glasses, but among like tellurides it did worse than assuming none. Other temperatures are unchecked, and many such glasses soften or crystallise below 600 K.", "cautions": ["Some of these results are doubtful; see the notes after them."], "at_300_k_w_per_m_k": 0.141, "along_x_y_and_z_at_300_k_w_per_m_k": [0.146, 0.136, 0.142], "by_temperature_w_per_m_k": {"100 K": 0.13, "150 K": 0.137, "200 K": 0.139, "250 K": 0.141, "300 K": 0.141, "400 K": 0.142, "500 K": 0.143, "600 K": 0.143}, "notes_on_the_results": {"cautions": ["In this cell, some interpolated modes away from Γ are imaginary, and are left out."]}}, "run_times": ["r²SCAN+rVV10 relaxation, perturbation theory with a field and Allen–Feldman sums in our DFT code (96 atoms): 820 s on 16 vCPUs (AMD EPYC)."]}